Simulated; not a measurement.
{"formula": "MnFeB3", "space_group": "Cmcm", "property": "magnetic ground state among collinear orders", "method": {"name": "r²SCAN", "program": "dft", "known_error": "On metals of V to Ni other than oxides and halides in our tests, it told rightly whether a magnet has a net moment or is an antiferromagnet in 82 of 96, made strong magnets' net moments 14% too large on average, and gave moments to 13 of 22 that have no magnetic order. Its competing phases and elements may have used one too. Put on one zero, their energies agreed within 0.13 meV per atom in nine of ten, but about one magnetic run in fifty ended in another state."}, "notes": ["The moments are spins alone, and a site's is that within a sphere whose radius is about 0.4 of its atom's shortest bond.", "r²SCAN puts the magnetic metals Cr, Fe and Co too low in energy beside many of their compounds, so one that has been made can seem unstable, most of all where that element is among its competing phases.", "r²SCAN can give a metal moments that are too large, or that the real one lacks, and can choose the wrong order."], "caution": "Some of these results are doubtful; see the notes after them.", "structure": {"cell": {"a": 2.939, "b": 18.027, "c": 2.974}, "sites": [["Mn", "4c", 0, 0.0722, 0.25], ["Fe", "4c", 0, 0.7959, 0.25], ["B", "4c", 0, 0.3796, 0.25], ["B", "4c", 0, 0.4756, 0.25], ["B", "4c", 0, 0.6739, 0.25]], "relaxed_in": "r²SCAN", "starting_structure": "a calculated one from the Alexandria database"}, "values": {"magnetic_order": "antiferromagnetic", "kind_of_order_is_decided_in_this_method": true, "net_moment_μB_per_formula_unit": 0.0, "site_moments_μB": {"Mn": [2.59, -2.59], "Fe": [2.06, -2.06]}, "list_of_orders": [{"order": "the ground state's order (spins opposed in half of the Fe–Fe pairs at 2.63 Å, none of the Fe–Mn pairs at 2.80 Å, half of the Mn–Mn pairs at 2.94 Å and none at 2.97 Å)", "energy_meV_per_magnetic_atom": -63}, {"order": "spins opposed in half of the Fe–Fe pairs at 2.63 Å, none of the Fe–Mn pairs at 2.80 Å, half of the Mn–Mn pairs at 2.94 Å and all at 2.97 Å", "energy_meV_per_magnetic_atom": -14.9}, {"order": "parallel spins", "energy_meV_per_magnetic_atom": 0}, {"order": "spins opposed in all of the Fe–Fe pairs at 2.63 Å, none of the Fe–Mn pairs at 2.80 Å, none of the Mn–Mn pairs at 2.94 Å and none at 2.97 Å (2.0 μB on Mn)", "energy_meV_per_magnetic_atom": 34}, {"order": "Fe opposed to Mn (spins opposed in none of the Fe–Fe pairs at 2.63 Å, all of the Fe–Mn pairs at 2.80 Å, none of the Mn–Mn pairs at 2.94 Å and none at 2.97 Å) (2.0 μB on Mn)", "energy_meV_per_magnetic_atom": 53}]}, "ground_state": {"method": "r²SCAN", "program": "dft", "energy_above_hull_meV_per_atom": 31}, "notes_on_the_results": {"notes": ["By their coarse meshes of k-points, the list's energies can be several meV off.", "Spins are opposed in half of the Fe–Fe pairs at 2.67 Å and in none of the Fe–Mn pairs at 2.80 Å.", "This is the lowest state found from 26 collinear starts. The list's distances and energies, per Mn or Fe atom, are from rougher runs with fewer k-points, on the structure relaxed from parallel spins. With the two compared states relaxed and with the full k-points, this state lies 77 meV per Mn or Fe atom below parallel spins. The list leaves out further states, from +32 up.", "In its magnetic order, a distortion shifts atoms by up to 0.03 Å, which is averaged out in the structure that is given."]}}